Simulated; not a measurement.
{"material": "amorphous Ni₆₇Mo₁₉Cu₁₄", "family": "amorphous metals", "design": {"base": "Ni", "second": "Cu", "second_percent": 14, "third": "Mo", "third_percent": 19, "fourth": null, "fourth_percent": 0}, "nominal_atomic_percent": {"Cu": 14.0, "Mo": 19.0, "Ni": 67.0}, "method": "One cell of this glass, which learned potentials quenched from the melt and DFT then relaxed. One cell's values scatter about the glass's. So fast a quench leaves more disorder than a real glass has, and the composition may really crystallise or unmix. VASP then calculated the cells in r²SCAN at one k-point, without spin. A cell counts as relaxed if no force is over 0.15 eV/Å. A learned potential proposes how the ions follow a strain, and directions in which it slides are pinned. That can leave one cell's modulus a fifth too high. The moduli are Voigt's averages, an upper bound. Neighbours are counted within the mean of their solid-angle shells, and their means are over the atoms. The mean bond length averages each kind of bond's median. The formation energy is from the elements' crystals and molecules, whose runs had their own cutoff and k-meshes, with no correction.", "check_against_measurements": {"summary": "Against measurements on amorphous metals, this method's mean error, and its root-mean-square error in a change, were: density 3% high and 9% (31 cases); Young's modulus 9% low and 17% (58 cases, and 2 with no value). Over amorphous materials of all sorts, they were 1% high and 2% for 50 bond lengths, and 1% high and 13% for 53 coordination numbers. No formation energy or thermal conductivity was compared. Magnetisations were compared almost only for alloys rich in Fe, Co and Ni. The spins start parallel, so a dilute alloy can keep a moment here and really be no ferromagnet, as Co₄₅Y₅₅ did, with 0.12 T.", "properties": {"density": {"bar": "missed, with an error in a change of 9%, against a bar of 5.5% and 80% for predicting no change", "least_change_taken_as_resolved": "10%"}, "Young's modulus": {"bar": "missed, with an error in a change of 17% (20% among films), against a bar of 11% and 81% for predicting no change", "least_change_taken_as_resolved": "22%"}}}, "caution": "Some of these results are doubtful; see the notes after them.", "atoms_in_the_cell": {"Cu": 14, "Mo": 19, "Ni": 67}, "density_g_per_cm3": 9.43, "mean_coordination": 12.36, "mean_bond_length_angstrom": 2.55, "formation_energy_ev_per_atom": 0.143, "failures": ["It gave no elastic constants. They came out unstable, which this method's noise can cause."], "structure_from_the_learned_potential": {"cubic_cell_side_angstrom": 10.543, "positions_angstrom": {"Cu": [[9.691, 6.204, 5.571], [0.729, 4.406, 6.389], [8.035, 1.124, 6.518], [7.466, 6.855, 5.592], [2.465, 10.021, 2.381], [0.19, 4.993, 3.86], [0.644, 8.557, 2.787], [7.559, 10.054, 8.254], [8.164, 3.374, 7.314], [1.651, 0.932, 7.249], [2.568, 4.192, 4.469], [2.74, 5.543, 6.468], [9.623, 5.505, 7.933], [9.213, 3.797, 5.362]], "Mo": [[5.459, 6.673, 9.435], [4.244, 8.768, 0.307], [4.439, 0.479, 4.274], [5.477, 8.556, 5.478], [2.733, 6.369, 0.169], [9.447, 1.134, 8.719], [5.773, 4.401, 2.593], [9.374, 8.172, 7.504], [1.909, 3.878, 10.522], [10.068, 2.55, 0.742], [0.077, 10.493, 0.639], [3.772, 2.218, 9.876], [8.959, 5.375, 1.681], [4.918, 8.844, 2.921], [4.145, 6.345, 4.367], [5.754, 3.912, 8.416], [2.954, 10.264, 9.183], [7.322, 7.503, 1.366], [8.2, 3.616, 9.803]], "Ni": [[8.999, 9.094, 9.88], [1.355, 0.148, 4.863], [0.078, 8.381, 5.2], [1.434, 5.399, 8.586], [6.749, 5.154, 0.405], [7.7, 3.192, 1.672], [9.45, 9.872, 3.975], [2.978, 2.035, 5.687], [5.884, 0.071, 6.712], [0.496, 9.773, 8.812], [2.378, 3.195, 7.902], [6.818, 1.77, 8.542], [0.827, 2.613, 4.66], [9.929, 7.528, 0.909], [2.047, 1.473, 1.081], [4.702, 3.012, 4.238], [7.318, 8.886, 3.57], [10.341, 5.252, 10.341], [8.266, 6.704, 9.663], [1.564, 9.146, 6.838], [3.712, 5.19, 8.584], [2.624, 1.73, 3.376], [4.483, 4.544, 0.207], [8.825, 9.425, 1.784], [6.509, 10.06, 1.432], [4.95, 6.562, 1.562], [4.319, 1.608, 7.65], [10.066, 10.366, 6.518], [6.154, 4.754, 5.219], [2.632, 7.772, 8.712], [7.313, 2.855, 4.13], [1.216, 1.552, 9.465], [4.326, 0.578, 1.278], [0.337, 1.03, 2.816], [6.902, 7.861, 7.663], [4.792, 8.884, 8.141], [3.568, 10.177, 6.423], [7.287, 5.566, 7.726], [10.312, 2.223, 6.75], [5.959, 1.691, 2.562], [3.895, 2.905, 1.828], [0.95, 6.03, 1.878], [5.986, 2.536, 0.227], [4.279, 3.88, 6.474], [5.186, 6.267, 6.849], [3.356, 7.744, 6.485], [6.071, 2.412, 6.164], [8.116, 5.119, 3.834], [2.856, 8.834, 4.491], [6.392, 6.682, 3.515], [8.357, 1.055, 2.515], [9.149, 7.301, 3.366], [7.931, 0.96, 0.085], [3.19, 5.108, 2.339], [7.947, 9.275, 5.85], [6.88, 0.483, 4.436], [9.563, 3.136, 3.068], [1.331, 3.492, 2.359], [9.353, 1.437, 4.69], [0.269, 7.366, 9.295], [1.672, 6.677, 4.47], [1.654, 8.68, 0.326], [6.659, 8.734, 9.934], [5.449, 0.261, 9.659], [2.841, 7.535, 2.386], [0.922, 6.957, 6.946], [10.524, 3.444, 8.745]]}}, "structure_relaxed_by_dft": {"cubic_cell_side_angstrom": 10.538, "positions_angstrom": {"Cu": [[9.735, 6.28, 5.503], [0.755, 4.413, 6.391], [8.011, 1.135, 6.462], [7.468, 6.745, 5.686], [2.42, 9.995, 2.348], [0.171, 5.016, 3.804], [0.624, 8.501, 2.761], [7.601, 10.068, 8.219], [8.008, 3.4, 7.207], [1.689, 0.967, 7.267], [2.546, 4.207, 4.495], [2.77, 5.558, 6.473], [9.569, 5.503, 7.851], [9.227, 3.843, 5.358]], "Mo": [[5.465, 6.743, 9.462], [4.282, 8.705, 0.32], [4.442, 0.514, 4.28], [5.477, 8.495, 5.475], [2.782, 6.368, 0.189], [9.386, 1.261, 8.745], [5.836, 4.409, 2.591], [9.424, 8.213, 7.497], [1.872, 3.903, 0.038], [10.084, 2.587, 0.741], [0.047, 0.002, 0.625], [3.767, 2.22, 9.873], [8.922, 5.375, 1.603], [4.912, 8.807, 2.963], [4.178, 6.335, 4.369], [5.663, 3.865, 8.45], [2.889, 10.258, 9.327], [7.311, 7.449, 1.359], [8.259, 3.531, 9.743]], "Ni": [[9.003, 9.133, 9.869], [1.334, 0.165, 4.879], [0.205, 8.427, 5.189], [1.456, 5.436, 8.61], [6.745, 5.101, 0.312], [7.715, 3.161, 1.662], [9.453, 9.832, 3.954], [2.991, 2.031, 5.666], [5.883, 10.536, 6.718], [0.434, 9.866, 8.806], [2.446, 3.24, 7.948], [6.744, 1.737, 8.481], [0.828, 2.624, 4.657], [9.923, 7.506, 0.872], [2.051, 1.504, 1.076], [4.676, 3.059, 4.182], [7.322, 8.856, 3.561], [10.319, 5.267, 10.289], [8.285, 6.731, 9.659], [1.584, 9.16, 6.934], [3.731, 5.262, 8.596], [2.623, 1.716, 3.368], [4.48, 4.545, 0.215], [8.822, 9.388, 1.774], [6.477, 10.026, 1.469], [4.964, 6.546, 1.616], [4.275, 1.536, 7.666], [10.064, 10.374, 6.523], [6.146, 4.71, 5.233], [2.673, 7.751, 8.729], [7.322, 2.794, 4.145], [1.214, 1.607, 9.458], [4.273, 0.522, 1.323], [0.335, 1.02, 2.806], [6.927, 7.884, 7.68], [4.75, 8.905, 8.168], [3.581, 10.178, 6.363], [7.208, 5.532, 7.902], [10.272, 2.228, 6.742], [5.966, 1.668, 2.518], [3.935, 2.887, 1.815], [0.961, 6.015, 1.817], [5.998, 2.578, 0.196], [4.279, 3.86, 6.475], [5.19, 6.279, 6.882], [3.352, 7.758, 6.462], [5.97, 2.321, 6.096], [8.086, 5.074, 3.783], [2.844, 8.868, 4.478], [6.424, 6.683, 3.565], [8.379, 1.021, 2.519], [9.133, 7.257, 3.308], [7.897, 0.976, 0.097], [3.196, 5.068, 2.359], [7.97, 9.228, 5.835], [6.837, 0.42, 4.4], [9.549, 3.127, 3.075], [1.31, 3.483, 2.376], [9.384, 1.422, 4.677], [0.281, 7.391, 9.25], [1.696, 6.668, 4.458], [1.627, 8.633, 0.335], [6.685, 8.78, 9.941], [5.42, 0.261, 9.729], [2.844, 7.513, 2.403], [0.94, 6.955, 6.94], [0.041, 3.497, 8.711]]}}, "notes_on_the_results": {"known_limit": "This method's moduli of metallic glasses are probably too high for r²SCAN, because DFT's stresses are taken along the ions' moves that a learned potential proposes. "}, "run_times": ["melt and quench on the learned potential PET-MAD-S 1.6 (with VASP's single points, to correct its pressure), 6 runs (100 atoms): 11,859 to 18,946 s each on 4 vCPUs (AMD EPYC).", "r²SCAN relaxation in VASP, 4 runs (100 atoms): 1,175 to 2,804 s each on 16 vCPUs (AMD EPYC, Intel Xeon).", "r²SCAN elastic constants in VASP, 3 runs (100 atoms): 1,743 to 2,174 s each on 16 vCPUs (AMD EPYC).", "r²SCAN elastic constants in VASP, with no result: 3,320 s on 16 vCPUs (AMD EPYC)."]}